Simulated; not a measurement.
{"formula": "CsPb2Cl5", "space_group": "I4/mcm", "property": "Bader charges", "method": {"name": "r²SCAN+rVV10, with Bader's analysis of the density", "program": "our DFT code", "known_error": "In our tests on over 100 crystals, our DFT code's and VASP's mean charges of an element differed by 0.01 e in the median, and by about 0.3 e at most, in perchlorates, where our DFT code's match a calculation with all the electrons."}, "notes": ["A Bader charge is not an oxidation state: in a salt it's usually smaller, and in an alloy it also counts how the atoms share the space.", "Our own script averages the atoms' charges, and gives any maximum of the density on a bond between two like atoms of a non-metal or metalloid to those atoms.", "The values leave out spin–orbit coupling.", "The remaining notes are on the crystal's structure and ground state.", "Without spin–orbit coupling, the gap in r²SCAN+rVV10 of a halide of Tl or Pb is typically about 10% too narrow.", "With spin–orbit coupling a gap in r²SCAN+rVV10 is usually too narrow, so it needn't be nearer the real one than the gap without."], "structure": {"cell": {"a": 8.083, "c": 14.506}, "sites": [["Cs", "4a", 0, 0, 0.25], ["Pb", "8h", 0.1651, 0.6651, 0], ["Cl", "4c", 0, 0, 0], ["Cl", "16l", 0.1537, 0.6537, 0.3725]], "relaxed_in": "r²SCAN+rVV10", "starting_structure": "a measured one from the Crystallography Open Database"}, "values": {"mean_charges_e": {"Cs": 0.87, "Pb": 1.32, "Cl": -0.7}, "mean_basin_volumes_Å3": {"Cs": 35.8, "Pb": 22.7, "Cl": 31.1}}, "ground_state": {"method": "r²SCAN+rVV10", "program": "our DFT code", "energy_above_hull_meV_per_atom": 0, "magnetic_order": "none"}, "run_times": {"this_property": ["Our DFT code, r²SCAN+rVV10 single point with Bader charges (16 atoms, 5×5×5 k-mesh): 33 s on 4 vCPUs (AMD EPYC)."]}}